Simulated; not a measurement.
{"formula": "RbCuMgF6", "space_group": "Imma", "property": "effective masses", "method": {"name": "r²SCAN without spin–orbit coupling or phonons, as the bare bands' conductivity masses, averaged over each edge's carriers at 300 K", "program": "The DFT code and BoltzTraP2 26.3.1"}, "notes": ["A carrier's mass is the harmonic mean over directions.", "The distance to the next band is the least at one k-point, among the states within 0.1 eV of the edge.", "The moments are held in their order, which a real crystal may have lost at 300 K. Another order, even of nearly the same energy, can halve or double a heavy mass.", "Values are capped at 50 mₑ. A heavier mass is only rough, and the interpolation's noise can make it far too light.", "Coordinates of k are in the reciprocal axes of the conventional cell.", "The remaining notes are on the crystal's structure and ground state.", "r²SCAN can choose the wrong magnetic order, or give one to a crystal that really has none."], "caution": "Some of these results are doubtful; see the notes after them.", "structure": {"cell": {"a": 7.114, "b": 7.166, "c": 10.128}, "sites": [["Rb", "4e", 0, 0.25, 0.6131], ["Cu", "4a", 0, 0, 0], ["Mg", "4c", 0.25, 0.25, 0.25], ["F", "4e", 0, 0.25, 0.3247], ["F", "4e", 0, 0.25, 0.94], ["F", "16j", 0.1897, 0.0454, 0.1237]], "relaxed_in": "r²SCAN", "starting_structure": "a calculated one from the Alexandria database"}, "values": {"electron_mass_mₑ": 5.8, "electron_masses_by_direction_mₑ": {"along b": 2.0, "along a": "over 50", "along c": "over 50"}, "electron_density_of_states_mass_mₑ": 11, "effective_density_of_conduction_states_at_300_K_per_cm3": 9.3e+20, "conduction_bottom_at": "zone-boundary point k = (0, 0.5, 0.5)", "distance_to_the_next_conduction_band_of_its_spin_eV": 0.36, "hole_mass_mₑ": 14, "hole_masses_by_direction_mₑ": {"along a": 5.4, "along c": "over 50", "along b": "over 50"}, "hole_density_of_states_mass_mₑ": 19, "effective_density_of_valence_states_at_300_K_per_cm3": 2e+21, "valence_top_at": "zone-boundary point k = (0.5, 0.5, 0)", "distance_to_the_next_valence_band_of_its_spin_eV": 0.15}, "ground_state": {"method": "r²SCAN", "program": "dft", "energy_above_hull_meV_per_atom": 0, "magnetic_order": "antiferromagnetic"}, "notes_on_the_results": {"notes": ["Electrons, whose edge lies at the zone-boundary point k = (0, 0.5, 0.5): 2.00 mₑ along b, 94 along a and 110 along c, with a harmonic mean of 5.78. Their density-of-states mass, with all bands and valleys, is 11.1 mₑ. At the edge's own wavevector, the next band of its spin lies 0.46 eV higher. Among the states within 0.1 eV of the edge, that vertical distance falls to about 0.36 eV.", "Holes, whose edge lies at the zone-boundary point k = (0.5, 0.5, 0): 5.44 mₑ along a, 51 along c and 110 along b, with a harmonic mean of 14.1. Their density-of-states mass, with all bands and valleys, is 18.7 mₑ. At the edge's own wavevector, the next band of its spin lies 0.32 eV lower. Among the states within 0.1 eV of the edge, that vertical distance falls to about 0.15 eV.", "The gap of these bands, 1.74 eV, is well under HSE06's, 3.66, but HSE06 can overstate the gaps of such compounds, so either may be the nearer.", "The remaining notes are on the crystal's structure and ground state.", "Without a U, the gap in r²SCAN of a compound with moments on an open d shell can be several times too narrow."], "on_the_method": {"known_error": "We have no test on magnets or on bands as narrow as its electrons' and holes', whose masses depend strongly on the functional, and whose real carriers often hop as small polarons."}}, "run_times": {"this_property": ["r²SCAN single point with band energies, 5 runs (18 atoms, 144 k-points, spin-polarised): from 13 s (bands at 57 k-points) to 2.4 min (bands at 320 k-points) on 16 vCPUs, summing to 5.3 min.", "BoltzTraP2, band interpolation and Boltzmann transport (18 atoms, 12 bands, 573 irreducible k-points): 10 s on 4 vCPUs (AMD EPYC).", "Together these used 86 vCPU-minutes."]}}